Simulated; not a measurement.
{"title": "The residual resistivity of NiSi (MnP type) with a long-range order of 0.50", "composition, at.%": {"Ni": 50.0, "Si": 50.0}, "the perfect crystal": "NiSi (MnP type), Pnma (62)", "series": ["The residual resistivity of NiSi (MnP type) as it loses its order", "The residual resistivity of silicides with a long-range order of about 0.5"], "method": "The Kubo–Greenwood formula, summed by our own script on the levels and velocities of plane-wave PAW DFT in VASP 6.6.1, in r²SCAN, PBEsol and LDA, all on structures that PBEsol relaxed at 400 eV on 2×2×2 k-points. Each method has one self-consistent run on each cell, on 8 other inequivalent k-points, at 400 eV, with a Gaussian smearing of 0.1 eV and the PBE PAW datasets Si and Ni. These cells have no spin, since PBEsol, begun with parallel moments, had kept none over 0.15 μB by the end of its relaxation, though its iterations can lose weak ones. A periodic cell conducts perfectly by itself, so each one's conductivity, as a mean over directions, was summed with an added scattering rate η of 0.1 to 0.5 eV (a Lorentzian's half width), and fitted to 1/(ρ + aη) + cη. The result is the cells' mean ρ, and the extrapolation is our own. The atoms are at rest, so it leaves out phonons, as well as grain boundaries, surfaces, spin–orbit coupling and localisation beyond the cell.", "structures found by": "Three supercells of different shapes each had 96 Ni and 96 Si sites. In each, 24 random atoms of each element swapped places. The long-range order is 1 less the shares of each element's sites that hold the other, so that 0 is random. Each cell was shaken and relaxed on the learned potential PET-MAD, and PBEsol then relaxed its atoms and its cell. The disorder is frozen in, and wasn't annealed. We didn't calculate whether the crystal would hold so much, or would hold it in this form, so a real film may instead have other defects, clusters or a second phase.", "our tests": "We compared about 680 of our results with about 3 defects for each 100 sites, in PBEsol, with the dilute limit by another method and program, which they needn't match exactly. In hosts with ample carriers, about 530 defects with no spin gave a median of 0.99 times that limit, with four fifths between 0.78 and 1.22 times, and all between 0.3 and 2.5. Another 70 weak scatterers, whose limit is under 5 µΩ·cm, gave 0.8 to 2.3 times, and 34 that were run with spin 0.2 to 1.9. In semimetals and other hosts with few carriers, 46 gave 0.1 to 3.3 times. That leaves out the cases that we call unresolved and ten whose guests lay in another place, and no larger amount was compared. The functionals share these errors, so their spread is no bound on them.", "lab check": "This method narrowly passed its lab check on crystals. r²SCAN (or PBEsol, for three with moments) was off by a factor of 1.32 on average, where our limit for passing is 1.35, against the measured residual resistivities of 21 crystals with 2 to 26% of vacancies or solutes. It gave 0.6 to 1.3 times the measured value, but 3.5 times for one nitride whose perfect crystal is unstable. It put in the right order all ten pairs that differ only in amount, and whose measured values differ by over 20%. None had interstitials or exchanged atoms, and none was of NiAl, TiN, Ru, Mo, Rh or Ir.", "doubts": ["Some of these results are doubtful; see the notes after them."], "results": {"r²SCAN": {"the residual resistivity, in µΩ·cm": 163, "the same from each cell alone, µΩ·cm": [157, 152, 178], "the same from η of 0.2 to 0.6 eV, µΩ·cm": 165, "states at the Fermi level, per eV and atom": 0.33, "the perfect crystal's states there": 0.26, "energy over the perfect crystal, eV per atom": 0.202}, "PBEsol": {"the residual resistivity, in µΩ·cm": 153, "the same from each cell alone, µΩ·cm": [148, 146, 166], "the same from η of 0.2 to 0.6 eV, µΩ·cm": 155, "states at the Fermi level, per eV and atom": 0.36, "the perfect crystal's states there": 0.27, "energy over the perfect crystal, eV per atom": 0.196}, "LDA": {"the residual resistivity, in µΩ·cm": 150, "the same from each cell alone, µΩ·cm": [145, 144, 163], "the same from η of 0.2 to 0.6 eV, µΩ·cm": 153, "states at the Fermi level, per eV and atom": 0.36, "the perfect crystal's states there": 0.27, "energy over the perfect crystal, eV per atom": 0.204}}, "the methods' range, as % of their mean": 8, "each element's rough share of the states at the Fermi level within the atoms' spheres, in r²SCAN, %": {"Ni": 83, "Si": 17}, "the relaxed cells, in PBEsol": {"density, g/cm³": 6.0, "the perfect crystal's density, g/cm³": 6.09, "swelling over the perfect crystal with as many sites, % by volume (unsure by 0.5 points or more)": 1.5, "the largest principal strain of any cell against the perfect crystal, at equal volumes, % (unsure by up to 2 points)": 15.7, "rms move of the atoms from their sites, Å": 0.94, "shortest and typical distance from an atom of the first element to the nearest of the second, Å": {"Ni–Ni": [2.34, 2.48], "Ni–Si": [2.14, 2.26], "Si–Si": [2.32, 2.5]}}, "the first cell": {"vectors, Å": [[-0.206, 7.218, -10.592], [-9.624, -7.313, -5.541], [-9.747, 7.644, 5.363]], "atoms, Å": [["Si", -12.82, 1.03, -3.68], ["Si", -9.45, 3.14, -3.49], ["Si", -10.53, 2.96, -0.79], ["Si", -8.09, 3.09, 2.02], ["Si", -13.6, 1.12, 0.36], ["Si", -13.36, 10.37, -7.67], ["Si", -10.37, 10.1, -5.95], ["Si", -11.23, 8.43, -8.77], ["Si", -12.49, 6.12, -9.79], ["Si", -15.2, 4.61, -10.43], ["Si", -13.05, 6.68, -7.41], ["Si", -10.54, 6.83, -6.04], ["Si", -11.03, 4.93, -8.12], ["Si", -14.15, 5.1, -4.52], ["Si", -13.08, 6.82, -2.17], ["Si", -10.77, 6.48, -0.6], ["Si", -11.49, 4.97, -3.66], ["Si", -12.53, 6.68, 1.0], ["Si", -12.74, 11.72, -5.65], ["Si", -13.86, 4.66, 0.11], ["Si", -3.97, -0.6, -2.01], ["Si", -10.9, 13.26, -6.39], ["Si", -11.1, 4.39, 2.19], ["Si", -13.77, 8.52, -5.12], ["Si", -3.2, 2.39, -7.52], ["Si", -10.57, 10.06, 0.05], ["Si", -11.03, 8.4, -2.86], ["Si", -7.38, 4.42, -11.7], ["Si", -8.57, -2.85, -4.8], ["Si", -7.73, -0.55, -1.96], ["Si", -5.74, 6.39, -10.59], ["Si", -6.33, -3.12, -3.4], ["Si", -7.63, 1.04, -6.86], ["Si", -9.28, 1.0, -10.42], ["Si", -8.84, 3.53, -7.72], ["Si", -6.23, 2.88, -5.57], ["Si", -6.71, 1.16, -8.99], ["Si", -8.42, 0.7, -4.33], ["Si", -6.02, 2.59, -1.56], ["Si", -5.15, 8.99, -6.68], ["Si", -8.07, 6.92, -9.36], ["Si", -9.65, 4.36, -10.64], ["Si", -7.35, 7.21, -6.83], ["Si", -6.48, 4.01, -8.68], ["Si", -7.64, 5.98, -4.6], ["Si", -8.48, 6.66, -2.1], ["Si", -5.63, 6.02, 0.37], ["Si", -6.8, 4.61, -2.85], ["Si", -8.54, 6.69, 0.6], ["Si", -15.98, -1.1, -1.5], ["Si", -8.49, 6.75, 3.05], ["Si", -9.13, 9.03, -1.47], ["Si", -7.13, 10.08, -4.1], ["Si", -8.81, 8.41, -4.93], ["Si", -16.21, 2.56, -5.16], ["Si", -5.92, 8.41, -2.7], ["Si", -14.85, 1.09, -2.11], ["Si", -17.77, 2.26, -3.1], ["Si", -15.83, 3.21, -1.2], ["Si", -9.34, 11.6, -1.49], ["Si", -8.56, 11.84, -5.07], ["Si", -15.7, 6.84, -5.93], ["Si", -16.43, 5.16, -8.06], ["Si", -2.32, 0.42, -0.56], ["Si", -4.5, 1.05, -4.66], ["Si", -3.52, 2.77, -1.95], ["Si", -10.28, -4.37, -6.4], ["Si", -1.85, 0.93, -3.14], ["Si", -4.72, 2.36, 1.38], ["Si", -11.36, 2.35, -11.44], ["Si", -11.52, 0.77, -14.24], ["Si", -19.36, 6.52, -9.01], ["Si", -3.41, 5.72, -7.59], ["Si", -10.83, -1.1, -11.6], ["Si", -11.23, 11.67, -3.16], ["Si", -12.78, -0.52, -10.03], ["Si", -9.37, -0.38, -8.33], ["Si", -12.27, -2.55, -6.5], ["Si", -4.2, 4.55, -4.96], ["Si", -13.82, -0.37, -7.11], ["Si", -10.63, -0.6, -6.03], ["Si", -11.36, -2.42, -9.58], ["Si", -12.8, 4.54, -12.04], ["Si", -10.1, -0.9, -1.35], ["Si", -11.55, -2.73, -4.0], ["Si", -13.91, 2.94, -6.21], ["Si", -12.76, 3.39, -9.76], ["Si", -11.01, 3.01, -5.58], ["Si", -11.9, 1.06, -8.48], ["Si", -8.86, -6.49, -5.1], ["Si", -8.57, 2.65, -13.04], ["Si", -5.81, 2.55, -11.15], ["Si", -16.47, 8.31, -8.66], ["Si", -8.67, -2.88, -9.43], ["Si", -5.88, -0.87, -5.9], ["Si", -7.0, -1.61, -7.95], ["Ni", -13.62, 2.74, -1.26], ["Ni", -11.45, 0.84, -0.42], ["Ni", -14.54, 0.93, -5.28], ["Ni", -11.63, 2.8, -2.83], ["Ni", -10.66, 1.13, -4.42], ["Ni", -14.67, 8.47, -7.24], ["Ni", -12.24, 3.03, 0.78], ["Ni", -12.05, 8.56, -6.63], ["Ni", -14.56, 5.08, -6.79], ["Ni", -10.23, 6.38, -9.7], ["Ni", -12.16, 5.03, -5.94], ["Ni", -14.66, 5.14, -2.03], ["Ni", -12.23, 7.05, -4.35], ["Ni", -9.8, 6.67, -3.85], ["Ni", -12.2, 4.77, -1.39], ["Ni", -5.05, 4.5, -12.08], ["Ni", -10.45, 6.52, 1.85], ["Ni", -5.17, 1.12, -6.86], ["Ni", -12.01, 9.89, -4.38], ["Ni", -9.5, 10.21, -3.57], ["Ni", -12.27, 8.4, -0.69], ["Ni", -10.58, 4.12, -12.73], ["Ni", -7.22, -1.15, -4.06], ["Ni", -4.86, -1.37, -3.88], ["Ni", -10.04, 1.43, -7.1], ["Ni", -7.93, 2.91, -9.98], ["Ni", -4.83, 2.41, -9.08], ["Ni", -9.46, 1.12, -2.15], ["Ni", -8.51, 2.65, -5.62], ["Ni", -5.07, 3.07, -3.57], ["Ni", -7.0, 0.92, -0.46], ["Ni", -7.34, 2.46, -3.48], ["Ni", -5.82, 0.62, -2.77], ["Ni", -9.35, 8.45, -7.27], ["Ni", -8.27, 3.13, -1.29], ["Ni", -6.43, 3.45, 0.48], ["Ni", -6.58, 8.04, -4.91], ["Ni", -9.11, 1.63, 0.63], ["Ni", -7.39, 10.04, -6.42], ["Ni", -6.81, 8.67, -8.48], ["Ni", -9.1, 5.89, -7.57], ["Ni", -6.12, 6.18, -8.35], ["Ni", -7.22, 4.76, -6.55], ["Ni", -5.08, 6.42, -6.05], ["Ni", -9.87, 4.88, -1.99], ["Ni", -5.23, 6.3, -3.54], ["Ni", -7.38, 5.3, -0.75], ["Ni", -9.61, 4.78, -5.34], ["Ni", -9.36, 11.74, -7.16], ["Ni", -14.37, -0.79, -3.2], ["Ni", -9.34, 4.41, 0.67], ["Ni", -13.77, -0.76, -0.86], ["Ni", -7.08, 5.25, 2.05], ["Ni", -14.7, 3.32, -8.56], ["Ni", -7.23, 7.97, -0.8], ["Ni", -16.9, 2.95, -7.41], ["Ni", -9.97, 8.32, 3.71], ["Ni", -16.27, 4.02, -3.47], ["Ni", -14.11, 2.92, -3.73], ["Ni", -17.03, 1.04, -1.33], ["Ni", -16.5, 0.57, -3.84], ["Ni", -17.13, 6.4, -9.85], ["Ni", -14.7, 6.54, -9.03], ["Ni", -16.97, 4.78, -5.8], ["Ni", -18.27, 6.46, -7.08], ["Ni", -4.5, 1.15, -0.61], ["Ni", -2.74, 2.75, -4.14], ["Ni", -10.04, -4.53, -8.69], ["Ni", -4.04, 7.48, -8.98], ["Ni", -2.58, 2.57, 0.25], ["Ni", -9.93, -4.63, -4.12], ["Ni", -12.61, 0.5, -12.14], ["Ni", -12.78, 2.67, -13.38], ["Ni", -4.84, 3.99, -7.09], ["Ni", -2.1, 5.87, -9.66], ["Ni", -2.19, 4.07, -6.32], ["Ni", -4.44, 4.86, -9.51], ["Ni", -4.94, 4.75, -1.5], ["Ni", -14.94, 4.08, -12.67], ["Ni", -12.57, -0.86, -4.97], ["Ni", -9.74, -1.16, -3.81], ["Ni", -13.75, -2.89, -4.51], ["Ni", -11.9, -0.79, -2.59], ["Ni", -10.39, 2.69, -9.28], ["Ni", -12.33, 1.12, -6.27], ["Ni", -13.91, 1.39, -10.03], ["Ni", -12.21, 3.15, -7.6], ["Ni", -10.01, 0.8, -12.57], ["Ni", -7.39, -4.8, -4.73], ["Ni", -14.73, 2.83, 1.24], ["Ni", -7.45, 1.05, -11.81], ["Ni", -10.26, -2.29, -7.6], ["Ni", -7.74, -0.69, -9.93], ["Ni", -14.85, 7.12, -3.64], ["Ni", -8.18, -3.52, -6.99], ["Ni", -8.35, -1.04, -6.23]]}, "notes_on_the_results": {"doubts": ["In the relaxation up to 66% of a cell's atoms on sites moved by over 0.6 Å, so the lattice has partly rebuilt itself, and the name says only how it began.", "A cell changed its shape by 16%, which a film's surroundings might not allow."]}, "run_times": ["relaxations with the learned potential PET-MAD, and not DFT, 4 runs (192 atoms): 35 to 544 s each on 4 vCPUs (AMD EPYC).", "PBEsol test for moments, in VASP, 4 runs (192 atoms): 892 to 2,781 s each on 32 vCPUs (AMD EPYC, Intel Xeon).", "PBEsol relaxation, in VASP, 8 runs (192 atoms): 499 to 5,817 s each on 32 vCPUs (AMD EPYC, Intel Xeon).", "r²SCAN single point with optical matrix elements, in VASP, 6 runs (192 atoms): 1,381 to 4,190 s each on 32 vCPUs (AMD EPYC, Intel Xeon).", "PBEsol single point with optical matrix elements, in VASP, 6 runs (192 atoms): 1,241 to 2,157 s each on 32 vCPUs (AMD EPYC, Intel Xeon).", "LDA single point with optical matrix elements, in VASP, 6 runs (192 atoms): 884 to 3,313 s each on 32 vCPUs (AMD EPYC, Intel Xeon)."]}